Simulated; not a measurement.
{"formula": "Ni6Ga2N", "space_group": "P4/mmm", "property": "relaxed structure and formation energy", "method": {"name": "r²SCAN", "program": "dft", "known_error": "On alloys and other crystals with few anions or none in our tests, it missed measured formation enthalpies by 0.05 eV per atom and volumes by 1.5% on average. Its competing phases and elements may have used any of our builds. Put on one zero, their energies agreed within 0.13 meV per atom in nine of ten, but about one magnetic run in fifty ended in another state."}, "notes": ["A learned potential took the relaxation's first steps, and DFT finished it. No distortion of lower symmetry was looked for, except any that an order of spins or orbitals brings, so the crystal may be unstable against one.", "The hull is built from a list of measured and predicted phases of these elements, in the same method. Most of those were relaxed by a learned potential and then loosely by DFT, which in a few left the potential's cell as it was.", "In our tests the cohesive energies of 22 transition metals missed by 0.4 eV per atom on average, and a compound carries its elements' errors in proportion.", "The states at the Fermi level are averaged over about 0.1 eV.", "A label such as Ni1 counts that element's sites, in the structure's order.", "Our list of phases has no other structure of this formula, so none was compared."], "caution": "Some of these results are doubtful; see the notes after them.", "structure": {"cell": {"a": 3.67, "c": 7.223}, "sites": [["Ni", "2e", 0, 0.5, 0.5], ["Ni", "2f", 0, 0.5, 0], ["Ni", "2g", 0, 0, 0.259], ["Ga", "2h", 0.5, 0.5, 0.2712], ["N", "1a", 0, 0, 0]], "relaxed_in": "r²SCAN", "before_relaxation": {"source": "a calculated one, made by putting other elements into a structure from the Materials Project or the Crystallography Open Database and relaxing it with the learned potential PET-OMat", "space_group": "P4/mmm", "cell": {"a": 3.714, "c": 7.24}, "sites": [["Ni", "2e", 0, 0.5, 0.5], ["Ni", "2f", 0, 0.5, 0], ["Ni", "2g", 0, 0, 0.2599], ["Ga", "2h", 0.5, 0.5, 0.2713], ["N", "1a", 0, 0, 0]]}}, "values": {"formation_energy_eV_per_atom": -0.203, "energy_above_hull_meV_per_atom": 66, "cohesive_energy_eV_per_atom": 4.47, "band_gap_eV": 0.0, "states_at_fermi_level_per_eV_per_atom": 0.75, "unenhanced_sommerfeld_coefficient_mJ_per_K2_per_mol_of_atoms": 1.77, "density_g_per_cm3": 8.63, "volume_Å3_per_atom": 10.81, "magnetic_order": "ferromagnetic", "kind_of_order_is_decided_in_this_method": false, "net_moment_μB_per_formula_unit": 0.27, "dimensions_of_bonding": 3, "is_polar": false, "nearest_neighbours_Å": {"Ni–N": 1.84, "Ni–Ga": 2.47}, "neighbours": {"Ni1": "4 Ga at 2.47 Å and 8 Ni (4 at 2.53 and 4 at 2.60 Å) [cuboctahedron]", "Ni2": "2 N at 1.84 Å (180° apart), 8 Ni (4 at 2.60 and 4 at 2.62 Å) and 4 Ga at 2.68 Å", "Ni3": "1 N at 1.87 Å, 8 Ni (4 at 2.53 and 4 at 2.62 Å) and 4 Ga at 2.60 Å", "Ga": "12 Ni (4 at 2.47, 4 at 2.60 and 4 at 2.68 Å) [cuboctahedron]", "N": "6 Ni (4 at 1.84 and 2 at 1.87 Å) [NNi₆ octahedron]"}, "shortest_distances_of_other_pairs_Å": {"Ga–Ga": 3.31}, "lowest_mixture_of_other_formulas": [{"formula": "Ni3Ga", "space_group": "Pm-3m", "share_of_atoms": 0.444, "formation_energy_eV_per_atom": -0.278, "structure_is_from": "the Materials Project"}, {"formula": "Ni", "share_of_atoms": 0.333}, {"formula": "GaN", "space_group": "P6_3mc", "share_of_atoms": 0.222, "formation_energy_eV_per_atom": -0.653, "structure_is_from": "the Materials Project"}], "energy_above_that_mixture_meV_per_atom": 66}, "notes_on_the_results": {"notes": ["The formation energy is relative to ferromagnetic fcc Ni, α-Ga and N₂ molecules.", "The magnetic order is undecided, since the lowest states are too close to rank with confidence. DFT often gives a metal weak moments that the real one lacks, so this one's may not be real."]}, "run_times": {"relaxation_and_ground_state": ["The learned potential PET-OMat, first guess at the structure, which DFT may not use (9 atoms): 7 s on 4 vCPUs (Intel Xeon).", "r²SCAN single point, 11 runs: from 8 s (9 atoms, 384 k-points, light settings) to 56 s (18 atoms, 196 k-points, spin-polarised, light settings) on 4 vCPUs (AMD EPYC), summing to 3.8 min.", "r²SCAN single point (18 atoms, 192 k-points, spin-polarised, light settings): 34 s on 16 vCPUs (AMD EPYC).", "r²SCAN relaxation, 2 runs (9 atoms, 384 k-points, spin-polarised, 5 steps): 11 to 13 s each on 16 vCPUs (AMD EPYC).", "r²SCAN single point with band energies (9 atoms, 968 k-points, bands at 214 k-points, spin-polarised): 19 s on 16 vCPUs (AMD EPYC).", "Together these used 36 vCPU-minutes."]}}